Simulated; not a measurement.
{"formula": "SrAg4Si2", "space_group": "Cmmm", "property": "optical response and colour of a metal", "method": {"name": "r²SCAN", "program": "dft", "known_error": "In our tests on 21 metals, its reflectance near 633 nm missed the measured one by 4 percentage points in the median, but by 19 to 28 in copper, TiN and AuAl₂, and in an earlier test by 38 in VN."}, "notes": ["The spectrum is that of independent particles, without local fields or spin–orbit coupling. The free electrons' damping isn't calculated, but taken as 0.1 eV. The transitions between bands are smeared by 0.1 eV, and their lifetimes, which would smooth peaks and dips, are left out.", "A reflectance is a flat surface's at normal incidence, and the colour is that of its mirror reflection in daylight. They and ε are means over polarisations. The film is free-standing and has that mean ε, and the sunlight is AM1.5G. The sphere is far smaller than the wavelength, and a value for a range is a mean over photon energy.", "r²SCAN puts the filled d bands of Ag too high, so any transitions from them begin too low, in a true metal by some tenths of an eV.", "The lowest plasmon is taken as the first energy at which ε₁ rises through zero with an ε₂ under 2, or under 5 if that zero is sharp. The strongest peak of energy loss can lie far higher. Over 8 eV ε₁ often grazes zero, so the plasmon can be many eV wide, and another zero could have counted. Its energy hasn't been tested against measurement."], "structure": {"cell": {"a": 4.404, "b": 13.941, "c": 4.422}, "sites": [["Sr", "2a", 0, 0, 0], ["Ag", "4i", 0, 0.3192, 0], ["Ag", "4j", 0, 0.1818, 0.5], ["Si", "4j", 0, 0.415, 0.5]], "relaxed_in": "r²SCAN", "starting_structure": "a calculated one from the Alexandria database"}, "values": {"unscreened_plasma_energy_of_free_electrons_eV": 5.88, "least_unscreened_plasma_energy_over_polarisations_eV": 5.37, "polarisation_of_plasmon_and_onset": "along b", "lowest_plasmon_eV": 11.43, "interband_onset_eV": null, "reflectance_percent": {"450 nm": 50, "550 nm": 52, "633 nm": 53, "650 nm": 53}, "permittivity_at_633_nm": {"ε1": -4.2, "ε2": 10}, "interband_ε2": {"0.5 eV": 27, "0.75 eV": 25, "1 eV": 16, "1.25 eV": 13, "1.5 eV": 12, "2 eV": 9.7, "3 eV": 7.3, "5 eV": 6.1}, "plasmonic_quality_−ε1/ε2_at_633_nm": 0.41, "colour_CIELAB": {"L*": 77, "a*": 0, "b*": 2, "C*": 2}, "sunlight_absorbed_by_an_opaque_piece_percent": 38, "daylight_through_a_10_nm_film_percent": 40, "width_of_hyperbolic_range_eV": 0.0, "absorption_of_a_small_sphere_in_water_um2_per_um3": {"400 to 700 nm": 24, "700 to 1350 nm": 8.3}, "mean_interband_ε2_from_800_to_2500_nm": 18}, "ground_state": {"method": "r²SCAN", "program": "dft", "energy_above_hull_meV_per_atom": 34, "magnetic_order": "none"}, "notes_on_the_results": {"notes": ["The free electrons' plasma energy is 5.88 eV (5.4 along a, 6.8 along b and 5.4 along c). The plasmon is given for light polarised along b, where the crystal conducts best. That polarisation's ε₁ first rises through zero at 7.95 eV, but with an ε₂ of 2.3 that is too damped to count as a plasmon. With such a loss a zero counts only if its width is under a fifth of its energy, and this one's width is 4.17 eV. The lowest zero that is sharp, or has little loss, is the plasmon at 11.43 eV.", "Up to 8 eV, the mean ε₂ of the transitions between bands has a local peak of 8.6 at 4.1 eV. For light polarised along b, the ε₂ of the transitions between bands is already over 1 at 0.3 eV, the lowest energy that is looked at, so no onset is given. A clear window, in which it stays under 1 just above the plasmon, is looked for only where the plasmon lies under 5 eV.", "At 633 nm, by axis, ε is −1.1 + 11i along a, −14 + 10i along b and 3.0 + 9.3i along c. Depending on the polarisation, it reflects 46% along a, 76% along b and 36% along c, a contrast of 40 points.", "The absorption of a small sphere of it in water has no strong, clear peak between 0.5 and 5 eV, but rises to 87 μm² per μm³ by 5 eV. The sphere's plasmon needs ε₁ near −3.5 and a small ε₂.", "From 2.74 eV to 4.48 eV, ε₁ is negative for one polarisation and positive for another, and that is the widest of several such stretches. But to count as hyperbolic it has to be larger in size than ε₂ in both, and no such range is 0.05 eV wide. Within that stretch it comes nearest at 4.05 eV, where ε is 2.9 + 9.6i along a, −1.9 + 6.4i along b and −0.14 + 10i along c."]}, "run_times": {"this_property": ["r²SCAN single point with independent-particle optics (7 atoms, 480 k-points, 240-point k-mesh for the optics, 94 bands, k·p interpolation between the k-points): 74 s on 4 vCPUs (AMD EPYC)."]}}